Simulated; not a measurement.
{"formula": "ZnMnScS4", "space_group": "Imma", "property": "surface energy and work function", "of": {"face": "(1 0 1)", "termination": "half a plane of Sc, with Zn at 0.75 Å beneath it as cut"}, "method": {"name": "r²SCAN on a slab", "program": "dft", "known_error": "In our r²SCAN tests on four faces of Fe and Ni, work functions were 0.25 to 1.0 eV too low, and Fe's mean surface energy matched measurement; other magnets' are untested."}, "notes": ["The slab was started in the crystal's magnetic order, and no other was tried at the face.", "The surface stress is rough: in our test on one face of a metal, it went from 0.8 to 1.9 N/m with the mesh and the thickness.", "The moments are sizes, for each element's outermost atoms, however deep those lie. Each is within a sphere whose radius is about 0.4 of its atom's shortest bond, so a change in that bond at the face changes the value by that alone.", "The cut leaves half of one plane on each side, and a face that ends in a whole plane can have very different values.", "The cut breaks 6.5 Sc–S (2.55 to 2.56 Å) and 4.4 Zn–S (2.34 Å) bonds per nm², for the two new faces together.", "The slab is bare and stoichiometric. A learned potential (PET-OMat) chose its cut and starting positions, from which r²SCAN relaxed it. A reconstruction may have been missed, and no other thickness was tried.", "The remaining notes are on the crystal's structure and ground state.", "Without a U, r²SCAN can turn an insulating sulfide or selenide with moments into a metal, as r²SCAN did GaV₄S₈ in our tests, though most such metals had no gap in HSE06 either.", "r²SCAN can give a metal moments that are too large, or that the real one lacks, and can choose the wrong order."], "caution": "Some of these results are doubtful; see the notes after them.", "values": {"surface_energy_J_per_m2": 0.79, "work_function_eV": 4.26, "tensile_surface_stress_averaged_over_directions_N_per_m": 0.0, "outer_atoms_move_out_from_slab_middle_A": {"Sc": -0.45}, "moment_within_spheres_of_topmost_atoms_μB": {"Mn": {"least": 3.32, "greatest": 4.12}}, "their_moment_within_spheres_in_the_crystal_μB": {"Mn": 3.77}}, "structure": {"cell": {"a": 7.368, "b": 7.365, "c": 10.079}, "sites": [["Zn", "4e", 0, 0.25, 0.6268], ["Mn", "4a", 0, 0, 0], ["Sc", "4c", 0.25, 0.25, 0.25], ["S", "8h", 0, 0.0089, 0.239], ["S", "8i", 0.2316, 0.25, 0.9976]], "relaxed_in": "r²SCAN", "starting_structure": "a calculated one from the Alexandria database", "slab": {"atoms": 56, "thickness_A": 11.9, "surface_cell": {"a": 7.25, "b": 12.69, "gamma": 88.9}}}, "ground_state": {"method": "r²SCAN", "program": "dft", "energy_above_hull_meV_per_atom": 50, "magnetic_order": "ferromagnetic"}, "notes_on_the_results": {"notes": ["Relaxing forms new Zn–S bonds of 2.57 Å in place of severed ones.", "It moves Zn atoms by up to 1.4 Å, so the values are of a face that has rearranged, and may no longer end as it was cut.", "Another cut of this face gives 0.81 J/m², as the mean of its two sides."]}, "run_times": {"this_property": ["The learned potential PET-OMat, first guess at the structure, which DFT may not use (14 atoms): 11 s on 4 vCPUs (AMD EPYC).", "The learned potential PET-OMat, screening and relaxations of candidate slabs, 3 runs (at most 96 atoms): from 78 s (1 face) to 3.6 min (12 faces) on 16 vCPUs, summing to 6.9 min.", "r²SCAN relaxation in a fixed cell, 5 runs (spin-polarised, cell with vacuum): from 59 s (42 atoms, 25 k-points, 7 steps) to 2.4 min (56 atoms, 15 k-points, 6 steps) on 16 vCPUs, summing to 9.8 min.", "r²SCAN single point, 9 runs (spin-polarised): from 37 s (14 atoms, 704 k-points) to 5.6 min (56 atoms, 40 k-points, cell with vacuum) on 16 vCPUs, summing to 25 min.", "Together these used 11 vCPU-hours.", "These runs were for 5 cuts of its faces together."]}}